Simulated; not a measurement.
{"series": "A free film of polar orthorhombic (Pca2₁) ZrO2 with (100) faces, 2 layers of cations thick, bare", "what_changes": "the strain", "about": "These values are gathered from the members' own records, and the series may have further members that aren't given here. A pair of members is compared in the methods that have both. The methods disagree on it if two put it in opposite orders, each by more than any stated margin, and it's otherwise too close to tell if one is within that margin. Signs are counted likewise. A percentage is null where the mean size is within the margin. Agreement between methods doesn't show that they're right.", "quantities": [{"quantity": "the film's energy over the compound's usual crystal, in meV per cation", "methods_and_checks": ["Single points, in VASP unless another code is named, on r²SCAN+rVV10 structures that the learned potential PET-MAD searched, at 0 K with static nuclei. One-shot HSE06 is HSE06's energy and levels on r²SCAN+rVV10's orbitals, without self-consistency. r²SCAN+rVV10's bare surface energies, as means over Wulff shapes, against 17 measured on oxides, nearly all by calorimetry on powders: 28% off on average (our mark is 25%), and 7 are too large in size; the changes between them are 79% off (mark 50%), and 37 of 49 go the right way. This missed our marks. The measurements disagree too: monoclinic ZrO2 has 3.45 J/m² by its heat of solution (Radha et al., 2009), and 1.93 by that of adsorbing water (Drazin and Castro, 2015). r²SCAN+rVV10's shifts of the outer atoms, against 18 from diffraction on TiO2, Al2O3, MgO and ZnO: 64% off on average (our mark is 40%), and 12 are too large in size; 16 of 18 have the right sign. This missed our marks. A search with twice the effort, from another seed, found a lower form, by over 0.02 J/m², in 0 of 40 bare films that keep their phase. The largest gain was 0.00 J/m², or 0% of their mean surface energy. The records give the forms so found, but a film with no such start may have missed as much."], "members": [{"member": "at its crystal's own lattice", "note": "It has left its phase, as it was cut.", "r²SCAN+rVV10": 1287.3, "r²SCAN": 1116.4, "PBEsol": 1079.8, "LDA": 1283.8, "one-shot HSE06": 1027.8, "HSE06": 1029.2}, {"member": "with its lattice free", "note": "It has left its phase, as it was cut. DFT relaxed no start in that phase.", "r²SCAN+rVV10": 853.4, "r²SCAN": 683.7, "PBEsol": 639.3, "LDA": 830.3, "one-shot HSE06": 569.6, "HSE06": 572.4}], "agreement": {"margin": 8.0, "all methods": {"on_each_member's_sign": {"agree": 2, "disagree": 0}, "on_each_pair's_order": {"agree": 1, "disagree": 0}}, "r²SCAN against r²SCAN+rVV10": {"on_each_member's_sign": {"agree": 2, "disagree": 0}, "on_each_pair's_order": {"agree": 1, "disagree": 0}, "mean_difference": -170.0, "mean_absolute_difference_as_percent_of_the_mean_size": 15.9, "mean_absolute_difference_in_changes_between_members_as_percent_of_their_mean_size": 0.3}, "PBEsol against r²SCAN+rVV10": {"on_each_member's_sign": {"agree": 2, "disagree": 0}, "on_each_pair's_order": {"agree": 1, "disagree": 0}, "mean_difference": -211.0, "mean_absolute_difference_as_percent_of_the_mean_size": 19.7, "mean_absolute_difference_in_changes_between_members_as_percent_of_their_mean_size": 1.5}, "LDA against r²SCAN+rVV10": {"on_each_member's_sign": {"agree": 2, "disagree": 0}, "on_each_pair's_order": {"agree": 1, "disagree": 0}, "mean_difference": -13.3, "mean_absolute_difference_as_percent_of_the_mean_size": 1.2, "mean_absolute_difference_in_changes_between_members_as_percent_of_their_mean_size": 4.5}, "one-shot HSE06 against r²SCAN+rVV10": {"on_each_member's_sign": {"agree": 2, "disagree": 0}, "on_each_pair's_order": {"agree": 1, "disagree": 0}, "mean_difference": -272.0, "mean_absolute_difference_as_percent_of_the_mean_size": 25.4, "mean_absolute_difference_in_changes_between_members_as_percent_of_their_mean_size": 5.6}, "HSE06 against r²SCAN+rVV10": {"on_each_member's_sign": {"agree": 2, "disagree": 0}, "on_each_pair's_order": {"agree": 1, "disagree": 0}, "mean_difference": -270.0, "mean_absolute_difference_as_percent_of_the_mean_size": 25.2, "mean_absolute_difference_in_changes_between_members_as_percent_of_their_mean_size": 5.3}}}, {"quantity": "the film's gap, in eV", "methods_and_checks": ["Single points, in VASP unless another code is named, on r²SCAN+rVV10 structures that the learned potential PET-MAD searched, at 0 K with static nuclei. One-shot HSE06 is HSE06's energy and levels on r²SCAN+rVV10's orbitals, without self-consistency. The crystals' ionisation energies in HSE06, one-shot or self-consistent, against 9 from photoemission on oxides and GaN: 7% off on average (our mark is 10%), and 3 are too large in size; the changes between them are 71% off (mark 50%), and 24 of 27 go the right way. This missed our marks. A search with twice the effort, from another seed, found a lower form, by over 0.02 J/m², in 0 of 40 bare films that keep their phase. The largest gain was 0.00 J/m², or 0% of their mean surface energy. The records give the forms so found, but a film with no such start may have missed as much. One-shot gaps are wider than self-consistent ones by 10% in TiO2, 32% in CeO2, and within 5% of them in our other compounds that had both."], "members": [{"member": "at its crystal's own lattice", "note": "It has left its phase, as it was cut.", "r²SCAN+rVV10": 4.18, "one-shot HSE06": 5.39, "HSE06": 5.28}, {"member": "with its lattice free", "note": "It has left its phase, as it was cut. DFT relaxed no start in that phase.", "r²SCAN+rVV10": 5.08, "one-shot HSE06": 6.34, "HSE06": 6.22}], "agreement": {"margin": 0.05, "all methods": {"on_each_member's_sign": {"agree": 2, "disagree": 0}, "on_each_pair's_order": {"agree": 1, "disagree": 0}}, "one-shot HSE06 against r²SCAN+rVV10": {"on_each_member's_sign": {"agree": 2, "disagree": 0}, "on_each_pair's_order": {"agree": 1, "disagree": 0}, "mean_difference": 1.23, "mean_absolute_difference_as_percent_of_the_mean_size": 26.7, "mean_absolute_difference_in_changes_between_members_as_percent_of_their_mean_size": 5.6}, "HSE06 against r²SCAN+rVV10": {"on_each_member's_sign": {"agree": 2, "disagree": 0}, "on_each_pair's_order": {"agree": 1, "disagree": 0}, "mean_difference": 1.12, "mean_absolute_difference_as_percent_of_the_mean_size": 24.2, "mean_absolute_difference_in_changes_between_members_as_percent_of_their_mean_size": 4.4}}}]}